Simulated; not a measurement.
{"formula": "Pt6In5B2", "space_group": "P-62m", "property": "Bader charges", "method": {"name": "r²SCAN, with Bader's analysis of the density", "program": "our DFT code", "known_error": "In our tests on over 100 crystals, our DFT code's and VASP's mean charges of an element differed by 0.01 e in the median, and by about 0.3 e at most, in perchlorates, where our DFT code's match a calculation with all the electrons."}, "notes": ["Sites are numbered by element in the order of the structure's list, and are given only where an element's atoms differ by 0.05 e or more.", "A Bader charge is not an oxidation state: in a salt it's usually smaller, and in an alloy it also counts how the atoms share the space.", "Our own script averages the atoms' charges, and gives any maximum of the density on a bond between two like atoms of a non-metal or metalloid to those atoms.", "Electrons between the atoms, as in an electride, count as an atom's unless the density has a maximum there.", "The values leave out spin–orbit coupling."], "values": {"mean_charges_e": {"Pt": -0.8, "In": 0.81, "B": 0.36}, "charges_of_unlike_sites_e": {"In1": 0.76, "In2": 0.84}, "mean_basin_volumes_Å3": {"Pt": 20.4, "In": 18.1, "B": 6.2}}, "structure": {"cell": {"a": 6.849, "c": 5.54}, "sites": [["Pt", "6i", 0.2499, 0, 0.2465], ["In", "2c", "1/3", "2/3", 0], ["In", "3g", 0.5896, 0, 0.5], ["B", "1a", 0, 0, 0], ["B", "1b", 0, 0, 0.5]], "relaxed_in": "r²SCAN", "starting_structure": "a calculated one, made by putting other elements into a structure from the Materials Project or the Crystallography Open Database and relaxing it with the learned potential PET-OMat"}, "ground_state": {"method": "r²SCAN", "program": "our DFT code", "energy_above_hull_meV_per_atom": 50, "magnetic_order": "none"}, "run_times": {"this_property": ["Our DFT code, r²SCAN single point with Bader charges (13 atoms, 576 k-points): 65 s on 4 vCPUs (AMD EPYC)."]}}